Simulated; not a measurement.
{"formula": "YBO2Se", "space_group": "Cmc2_1", "property": "point defect", "of": {"defect": "B vacancy"}, "method": {"name": "HSE06 supercell at one k-point, with the atoms held where r²SCAN left them after a search in PBEsol, and corrected for its size", "program": "VASP 6.6.1, with our DFT code for the band gap and the permittivities, and pydefect 0.10.1 for the correction"}, "notes": ["Charges from +1 to −3 were calculated, in a supercell of 50 atoms whose images lie 9.7 Å apart. There, at one mean-value k-point, away from Γ, VASP relaxed 28 defect structures with PBEsol, and then, with r²SCAN, the best at each charge that the defect held. A relaxation stops, often at its first step in the second functional, once it is predicted to gain under 4 meV more in the first or 8 meV in the second, and that gain is counted. One that runs out of steps may have up to 50 meV left. The size correction (after Kumagai and Oba) uses a static permittivity of 6.2 to 11.4 by axis.", "At a charge of −1 or above, the vacancy's holes can bond the anions around it in many ways. So further starting structures brought those anions together, or moved one towards the empty site. The most promising new structures, if any, were also relaxed in r²SCAN, and count where it finds them clearly lower. A still lower one isn't ruled out.", "Only the nearest neighbours are listed, so longer bonds may be left out.", "The remaining notes are on the crystal's structure and ground state.", "The gap in r²SCAN is typically 20 to 30% too narrow, by our tests."], "caution": "Some of these results are doubtful; see the notes after them.", "values": {"host_band_gap_eV": 3.28, "stable_charges": [1, -1, -3], "transition_levels": [{"charges": "+1/-1", "above_valence_band_eV": 0.82, "below_conduction_band_eV": 2.46}, {"charges": "-1/-3", "above_valence_band_eV": 2.1, "below_conduction_band_eV": 1.19}]}, "structure": {"cell": {"a": 5.635, "b": 16.49, "c": 4.18}, "sites": [["Y", "4a", 0, 0.1805, 0], ["B", "4a", 0, 0.0403, 0.4118], ["O", "4a", 0, 0.0315, 0.0808], ["O", "4a", 0, 0.116, 0.5155], ["Se", "4a", 0, 0.31, 0.5076]], "relaxed_in": "r²SCAN", "starting_structure": "a calculated one from the Open Quantum Materials Database"}, "ground_state": {"method": "r²SCAN", "program": "our DFT code", "energy_above_hull_meV_per_atom": 0, "magnetic_order": "none"}, "notes_on_the_results": {"notes": ["VASP then ran HSE06 on five of the defect's structures and on the perfect cell, with the atoms held. Those are the states that were stable in r²SCAN or might become so, and the hybrid hasn't tested any other charge. The valence-band top is the perfect cell's highest level, moved by r²SCAN's step from its k-point to the true top, and the gap of 3.3 eV is HSE06's by our DFT code.", "As the Fermi level rises through the gap, the defect's charge goes from +1 to −1, then −3. (+1/−1) lies 0.82 eV above the valence-band top and 2.46 eV below the conduction-band bottom. It takes more than one electron at once (negative U), and there the charge 0 lies 0.38 eV higher. (−1/−3) lies 2.10 eV above the valence-band top and 1.19 eV below the conduction-band bottom. It takes more than one electron at once (negative U), and there the charge −2 lies 0.16 eV higher.", "Counting from the valence-band top, the study from r²SCAN's energies, in the same gap, has (+1/−1) at 0.72 eV; (−1/−3) at 1.93 eV.", "At a charge of −3, its 3 nearest O (at first 1.32 to 1.39 Å away) move about 0.35 Å outwards. At a charge of −1, one O atom nearby moves 1.3 Å away from the site, and then has 1 Se at 1.86 Å and 2 Y at 2.21 to 2.25 Å, while one other O atom moves 0.7 Å. At a charge of +1, one O atom nearby moves 2.1 Å away from the site, and then has 1 Se at 1.89 Å and 1 Y at 2.27 Å, while 2 other O atoms move 1.8 to 2.0 Å, and 4 atoms have between them formed 1 O–Se bond of 1.89 Å and 1 Se–Se bond of 2.38 Å.", "HSE06 often makes so wide a gap too narrow, by a few tenths of an eV or, in the widest, by over 2 eV, so levels may lie further from one edge or both than is given, and one just inside the true gap may be missed."], "on_the_method": {"known_error": "This sort of defect wasn't checked systematically, but donors' levels deeper than 0.1 eV were 0.3 eV from measured ones on average, and anion vacancies' 0.5 eV."}}, "run_times": {"this_property": ["Our DFT code, r²SCAN single point (10 atoms, 48 k-points): 8 s on 4 vCPUs (AMD EPYC).", "Our DFT code, HSE06 single point with band energies (10 atoms, 48 k-points, bands at 2 k-points): 8.1 min on 16 vCPUs (AMD EPYC).", "Our DFT code, r²SCAN single point with band energies (10 atoms, 105 k-points, bands at 4 k-points): 11 s on 4 vCPUs (AMD EPYC).", "Our DFT code, r²SCAN DFPT Γ-point phonons, permittivity and Born charges with their ground state (10 atoms, 48 k-points, further k-points of its own for the field's response): 30 s on 16 vCPUs (AMD EPYC).", "pydefect, finite-size charge corrections, 37 runs: 2 to 4 s each on 4 vCPUs, summing to 1.7 min.", "Its runs, timed or not, include those on the perfect crystal, and the semilocal search for the defect's structures."]}}